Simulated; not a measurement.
{"formula": "HgCrCl2", "space_group": "C2/m", "property": "relaxed structure and formation energy", "method": {"name": "r²SCAN+U+rVV10 (U = 1 eV on Cr)", "program": "our DFT code", "known_error": "On oxides and halides with a U in our tests, it missed measured formation enthalpies by 0.03 eV per atom and volumes by 2% on average. Its competing phases and elements may have used any of our builds. Put on one zero, their energies agreed within 0.13 meV per atom in nine of ten, but about one magnetic run in fifty ended in another state."}, "notes": ["A learned potential took the relaxation's first steps, and DFT finished it. No distortion of lower symmetry was looked for, except any that an order of spins or orbitals brings, so the crystal may be unstable against one.", "The values with spin–orbit coupling rest on a further run, with no atom moved and the spins started along c. All the others leave it out. In our tests on six compounds, our DFT code and VASP differed by 0.01 eV per atom on average in the coupling's effect on the formation energy.", "The hull is built from a list of measured and predicted phases of these elements, in the same method. Most of those were relaxed by a learned potential and then loosely by DFT, which in a few left the potential's cell as it was.", "The energies of the metals with a U, and of O₂, F₂ and Cl₂, each have a shift that is fitted to measured formation enthalpies.", "A label such as Cl1 counts that element's sites, in the structure's order.", "The crystal's structure is within 0.1 Å of space group Immm.", "The formation energy is relative to solid Hg, Cr's fitted energy and Cl₂'s fitted energy.", "Our list of phases has no other structure of this formula, so none was compared.", "Its gap is called direct or indirect in the zone of the magnetic cell, which is twice as large as the crystal's primitive cell and folds its bands.", "In our tests on five chlorides and bromides, the gap in r²SCAN with a U was up to 1.5 eV too narrow.", "r²SCAN+U+rVV10 can choose the wrong magnetic order, or give one to a crystal that really has none."], "caution": "Some of these results are doubtful; see the notes after them.", "structure": {"cell": {"a": 10.773, "b": 5.841, "c": 6.766, "beta": 108.36}, "sites": [["Hg", "4i", 0.001, 0, 0.2486], ["Cr", "4i", 0.5, 0, 0.2478], ["Cl", "4i", 0.3379, 0, 0.9188], ["Cl", "4i", 0.3405, 0, 0.42]], "relaxed_in": "r²SCAN+U+rVV10 (U = 1 eV on Cr)", "before_relaxation": {"source": "a calculated one from the Alexandria database", "space_group": "Cm", "cell": {"a": 12.614, "b": 3.412, "c": 6.435, "beta": 117.34}, "sites": [["Hg", "2a", 0, 0, 0], ["Cr", "2a", 0.2275, 0, 0.467], ["Cl", "2a", 0.6557, 0, 0.6222], ["Cl", "2a", 0.8129, 0, 0.3392]]}}, "values": {"formation_energy_eV_per_atom": -0.953, "energy_above_hull_meV_per_atom": 58, "band_gap_eV": 1.91, "gap_is_direct": false, "least_direct_gap_eV": 1.94, "density_g_per_cm3": 5.32, "volume_Å3_per_atom": 25.26, "magnetic_order": "antiferromagnetic", "kind_of_order_is_decided_in_this_method": true, "net_moment_μB_per_formula_unit": 0.0, "formation_energy_with_spin_orbit_eV_per_atom": -0.938, "band_gap_with_spin_orbit_eV": 1.91, "dimensions_of_bonding": 2, "is_polar": false, "nearest_neighbours_Å": {"Cr–Cl": 2.36, "Hg–Cr": 2.92}, "neighbours": {"Hg": "2 Cr at 2.92 Å (180° apart) and 2 Hg at 3.36 and 3.41 Å", "Cr": "4 Cl at 2.36 Å and 2 Hg at 2.92 Å [CrCl₄ square]", "Cl1": "2 Cr at 2.36 Å (91° apart)", "Cl2": "2 Cr at 2.36 Å (93° apart)"}, "shortest_distances_of_other_pairs_Å": {"Cr–Cr": 3.35}, "lowest_mixture_of_other_formulas": [{"formula": "CrCl2", "space_group": "Cmc2_1", "share_of_atoms": 0.75, "formation_energy_eV_per_atom": -1.348, "structure_is_by_analogy": true}, {"formula": "Hg", "share_of_atoms": 0.25}], "energy_above_that_mixture_meV_per_atom": 58}, "notes_on_the_results": {"notes": ["The crystal's relaxation began in space group Cm with 4 atoms in the primitive cell, and didn't keep that symmetry.", "Through its 4 Cl, Cr shares edges with 2 Cr. That count leaves out Hg.", "The strongest bonds, judged by their lengths, form layers, and the shortest contact between those is Hg–Cl at 3.47 Å.", "The CrCl₂ in the mixture lies 2 meV per atom below a measured form, which is in space group Pnnm (COD 2310476).", "The pattern of the opposed spins is in doubt, since the order that was lowest in rougher runs seems to lack a change of structure by which the ground state gained.", "Against the structure on which the magnetic orders were first compared, the lowest one's relaxation strains the crystal by up to 19.4% and shifts atoms by up to 0.66 Å.", "Occupations of the d shells' natural orbitals, out of 1 for each spin, with U = 1 eV on Cr: Cr, majority 0.99 × 3, 0.92, 0.31 and minority 0.20, 0.13, 0.06, 0.05 × 2.", "The electrons with a U may settle in several states, and this is the lowest that a search found in this cell."]}, "run_times": {"relaxation_and_ground_state": ["The learned potential PET-OMat, first guess at the structure, which DFT may not use (4 atoms): 10 s on 4 vCPUs (AMD EPYC).", "Our DFT code, r²SCAN+U+rVV10 single point, 36 runs (spin-polarised): from 11 s (4 atoms, 60 k-points, light settings) to 40 s (4 atoms, 360 k-points) on 4 vCPUs (Intel Xeon), summing to 12 min.", "Our DFT code, r²SCAN+U+rVV10 single point, 17 runs (spin-polarised, light settings): from 7 s (8 atoms, 120 k-points) to 20 s (16 atoms, 36 k-points) on 16 vCPUs (Intel Xeon), summing to 3.6 min.", "Our DFT code, r²SCAN+U+rVV10 search for the lowest filling of the orbitals, 3 runs (spin-polarised, light settings): from 17 s (4 atoms, 30 k-points) to 55 s (16 atoms, 8 k-points) on 4 vCPUs (Intel Xeon), summing to 95 s.", "Our DFT code, r²SCAN+U+rVV10 relaxation, 2 runs (4 atoms, spin-polarised): 26 s (96 k-points, 4 steps) and 44 s (80 k-points, 7 steps) on 4 vCPUs (Intel Xeon).", "Our DFT code, r²SCAN+U+rVV10 relaxation, 14 runs (spin-polarised): from 14 s (4 atoms, 360 k-points, 3 steps) to 1.7 min (16 atoms, 96 k-points, 5 steps) on 16 vCPUs (Intel Xeon), summing to 8.7 min.", "Our DFT code, r²SCAN+U+rVV10 single point with band energies, 5 runs (16 atoms, spin-polarised): from 21 s (18 k-points, bands at 17 k-points) to 1.7 min (96 k-points, bands at 118 k-points) on 16 vCPUs (Intel Xeon), summing to 6.1 min.", "Our DFT code, r²SCAN+U+rVV10+SOC single point with band energies (16 atoms, 18 k-points, bands at 17 k-points): 72 s on 16 vCPUs (Intel Xeon).", "Together these used 6.3 vCPU-hours."]}}